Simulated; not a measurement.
{"formula": "SmCH", "space_group": "C2/m", "property": "optical response and colour of a metal", "method": {"name": "r²SCAN", "program": "our DFT code", "known_error": "In our tests on 21 metals, its reflectance near 633 nm missed the measured one by 4 percentage points in the median, but by 19 to 28 in copper, TiN and AuAl₂, and in an earlier test by 38 in VN."}, "notes": ["The spectrum is that of independent particles, without local fields or spin–orbit coupling. The free electrons' damping isn't calculated, but taken as 0.1 eV. The transitions between bands are smeared by 0.1 eV, and their lifetimes, which would smooth peaks and dips, are left out.", "A reflectance is a flat surface's at normal incidence, and the colour is that of its mirror reflection in daylight. They and ε are means over polarisations. The film is free-standing and has that mean ε, and the sunlight is AM1.5G. The sphere is far smaller than the wavelength, and a value for a range is a mean over photon energy.", "The 4f electrons of Sm are held in the core, so every transition from or to them is missing.", "The lowest plasmon is taken as the first energy at which ε₁ rises through zero with an ε₂ under 2, or under 5 if that zero is sharp. The strongest peak of energy loss can lie far higher.", "The remaining notes are on the crystal's structure and ground state.", "Sm is calculated as trivalent, with its 4f electrons held in the core, so their moment and levels are left out. Its PAW file is pslibrary's, regenerated with an added f projector that was set by agreement with VASP."], "values": {"unscreened_plasma_energy_of_free_electrons_eV": 3.25, "least_unscreened_plasma_energy_over_polarisations_eV": 2.59, "polarisation_of_plasmon_and_onset": "in the direction in which the crystal conducts best", "lowest_plasmon_eV": 3.44, "interband_onset_eV": null, "width_of_clear_window_above_plasmon_eV": 0.0, "reflectance_percent": {"450 nm": 44, "550 nm": 49, "633 nm": 49, "650 nm": 49}, "permittivity_at_633_nm": {"ε1": -3.1, "ε2": 9.8}, "interband_ε2": {"0.5 eV": 28, "0.75 eV": 27, "1 eV": 24, "1.25 eV": 17, "1.5 eV": 14, "2 eV": 9.4, "3 eV": 4.1, "5 eV": 2.6}, "plasmonic_quality_−ε1/ε2_at_633_nm": 0.31, "colour_CIELAB": {"L*": 75, "a*": -2, "b*": 5, "C*": 6}, "sunlight_absorbed_by_an_opaque_piece_percent": 48, "daylight_through_a_10_nm_film_percent": 47, "width_of_hyperbolic_range_eV": 0.0, "absorption_of_a_small_sphere_in_water_um2_per_um3": {"400 to 700 nm": 39, "700 to 1350 nm": 9.3}, "mean_interband_ε2_from_800_to_2500_nm": 22}, "structure": {"cell": {"a": 7.001, "b": 3.813, "c": 6.383, "beta": 95.9}, "sites": [["Sm", "4i", 0.15, 0, 0.2491], ["C", "4i", 0.4295, 0, 0.0591], ["H", "4i", 0.1874, 0, 0.6103]], "relaxed_in": "r²SCAN", "starting_structure": "a calculated one from the Alexandria database"}, "ground_state": {"method": "r²SCAN", "program": "our DFT code", "energy_above_hull_meV_per_atom": 0, "magnetic_order_without_4f_moments": "none"}, "notes_on_the_results": {"notes": ["The free electrons' plasma energy is 3.25 eV (4.1 perpendicular to the bc plane, 2.9 along b and 2.6 along c). The plasmon is given for light polarised in the direction in which the crystal conducts best. With the transitions between bands, the lowest plasmon lies at 3.44 eV, where that polarisation's ε₁ rises through zero and ε₂, with the free electrons' part, is 1.3.", "For light polarised in the direction in which the crystal conducts best, the ε₂ of the transitions between bands is already over 1 at 0.3 eV, the lowest energy that is looked at, so no onset is given. It is over 1 at the plasmon, so no clear window, in which it would stay under 1, opens there.", "At 633 nm, by axis, ε is −11 + 10i along a, 0.34 + 7.7i along b and 0.99 + 11i perpendicular to the ab plane. Depending on the polarisation, the reflectance runs from 37 to 69%, a contrast of 32 points.", "Between 0.5 and 5 eV, a small sphere of it in water absorbs with its most prominent peak at 2.88 eV, where its cross-section for each volume is 71 μm² per μm³ and ε is −2.9 + 2.1i for the polarisation that absorbs most. The sphere's plasmon needs ε₁ near −3.5 and a small ε₂.", "From 1.36 eV to 3.75 eV, ε₁ is negative for one polarisation and positive for another, and that is the widest of several such stretches. But to count as hyperbolic it has to be larger in size than ε₂ in both, and no such range is 0.05 eV wide. Within that stretch it comes nearest at 3.34 eV, where ε is −0.76 + 2.4i at 21° from a and 1.4 + 4.2i along b."]}, "run_times": {"this_property": ["Our DFT code, r²SCAN single point with independent-particle optics (6 atoms, 675 k-points, 54 bands, k·p interpolation between the k-points): 57 s on 4 vCPUs (Intel Xeon)."]}}